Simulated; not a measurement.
{"formula": "Ni6SiS2", "space_group": "I4mm", "property": "electric field gradients and quadrupole couplings", "method": {"name": "r²SCAN", "program": "dft", "known_error": "In our tests on 74 crystals, none a known magnet or with a U, 83 quadrupole couplings lay typically 10% from the measured ones, but small ones can be far off, and in four salts with nearly degenerate d orbitals Fe's Mössbauer splittings were mostly 1.6 to 3 times too large."}, "notes": ["The gradients are those of the magnetic state, whose order, uneven filling of the orbitals or slight distortion can give a site a gradient or an asymmetry that the structure's symmetry forbids. An NQR line leaves out the hyperfine field of that order, which would split it."], "caution": "Some of these results are doubtful; see the notes after them.", "values": {"sites": null}, "structure": {"cell": {"a": 3.484, "c": 17.706}, "sites": [["Ni", "2a", 0, 0, 0], ["Ni", "2a", 0, 0, 0.292], ["Ni", "4b", 0, 0.5, 0.0973], ["Ni", "4b", 0, 0.5, 0.4022], ["Si", "2a", 0, 0, 0.4981], ["S", "2a", 0, 0, 0.1723], ["S", "2a", 0, 0, 0.8188]], "relaxed_in": "r²SCAN", "starting_structure": "a calculated one, made by putting other elements into a structure from the Materials Project or the Crystallography Open Database and relaxing it with the learned potential PET-OMat"}, "ground_state": {"method": "r²SCAN", "program": "dft", "energy_above_hull_meV_per_atom": 39, "magnetic_order": "antiferromagnetic"}, "notes_on_the_results": {"notes": ["The gradients are for atoms at rest. Vzz is the tensor's principal value of largest size, in 10²¹ V/m², and η its asymmetry. C_Q is the size of eQVzz/h, for ³³S, which has spin 3/2 and Q = −69.4 mb (Stone, IAEA, INDC(NDS)-0833, 2021). A site's number counts its element's sites in the structure's order. None is given as a value, since a gradient at S didn't settle.", "The gradient at S1 didn't settle, since its Vzz of about −0.06 changes by 0.06 on a coarser mesh of k-points.", "At S2, Vzz = −2.75 along c and η = 0.15, so ³³S has C_Q = 4.61 MHz and its NQR line at 2.31 MHz.", "By Löwdin's projections, S2's p orbital along the axis of Vzz holds 1.56 electrons, and the two across it 1.53 each on average. These counts move charge from anions to cations, so they compare only between sites with like neighbours, and to about 0.03 electron. In our tests an imbalance of under 0.2 electron followed the gradient poorly.", "Vzz at other sites: Ni1 −3.54, Ni2 −6.51, Ni3 −1.82 (with η = 0.82, so of unsure sign), Ni4 +2.53 to +2.66, Si −0.62.", "At another element's site that isn't called unsure, a coarser mesh of k-points may change the gradient by up to a quarter, or by 0.04 × 10²¹ V/m² where it is small.", "The remaining notes are on the crystal's structure and ground state.", "Only some starts reach its moments, and DFT often gives such a metal moments that the real one lacks, so this one's may not be real."]}, "run_times": {"this_property": ["r²SCAN single point with electric field gradients, 2 runs (18 atoms, spin-polarised): 2.1 min (450 k-points) and 5.5 min (864 k-points) on 16 vCPUs.", "r²SCAN single point (18 atoms, 400 k-points, spin-polarised): 2.2 min on 16 vCPUs (AMD EPYC).", "Together these used 2.6 vCPU-hours."]}}